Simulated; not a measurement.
{"formula": "Ca2AuGe3", "space_group": "Fddd", "property": "plasma frequency and Fermi velocity", "method": {"name": "r²SCAN", "program": "The DFT code and BoltzTraP2 26.3.1", "known_error": "In our tests on 28 metals, its plasma frequencies missed the measured ones by 13% in the median and were mostly too high, most of all in the magnets Fe and FeSn, at 1.7 and 2.6 times the measured."}, "notes": ["BoltzTraP2 interpolated the bands from 79 irreducible k-points. The sums over the Fermi surface are at 300 K, without spin–orbit coupling. The plasma frequency is Drude's, unscreened. All electrons are taken to have one mean free path λ, which isn't calculated. Correlations that make electrons heavier are left out."], "values": {"plasma_frequency_eV": 1.97, "rms_fermi_velocity_1e5_m_per_s": 4.8, "resistivity_times_mean_free_path_1e-16_ohm_m2": 62.2, "lowest_plasma_frequency_eV": 1.5, "highest_plasma_frequency_eV": 2.24, "resistivity_times_mean_free_path_along_best_axis_1e-16_ohm_m2": 50.4, "resistivity_times_mean_free_path_along_worst_axis_1e-16_ohm_m2": 93.6}, "structure": {"origin_choice": 2, "cell": {"a": 8.483, "b": 14.685, "c": 17.429}, "sites": [["Ca", "16g", 0.125, 0.125, -0.0007], ["Ca", "16g", 0.125, 0.125, 0.5008], ["Au", "16f", 0.125, 0.2917, 0.125], ["Ge", "16f", 0.125, 0.4599, 0.125], ["Ge", "32h", 0.1228, 0.2923, 0.8692]], "relaxed_in": "r²SCAN", "starting_structure": "a calculated one from the Alexandria database"}, "ground_state": {"method": "r²SCAN", "program": "dft", "energy_above_hull_meV_per_atom": 4, "magnetic_order": "none"}, "notes_on_the_results": {"notes": ["The plasma frequency is 2.24 eV along a, 2.09 along b and 1.50 along c, with a root mean square of 1.97. On their own k-mesh, these sums have 0.15 states per eV and atom at the Fermi level.", "The resistivity times λ is 50.4 × 10⁻¹⁶ Ω m² along a, 56.4 along b and 93.6 along c, with a harmonic mean of 62.2."]}, "run_times": {"this_property": ["r²SCAN single point with band energies, 3 runs (24 atoms, 96 k-points): from 43 s (bands at 30 k-points) to 2.3 min (bands at 320 k-points) on 16 vCPUs (Intel Xeon), summing to 3.8 min.", "BoltzTraP2, band interpolation and Boltzmann transport, 2 runs (24 atoms): 2 s (10 bands, 30 irreducible k-points) and 3 s (12 bands, 79 irreducible k-points) on 4 vCPUs (Intel Xeon).", "Together these used 61 vCPU-minutes."]}}